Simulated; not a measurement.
{"formula": "RhSn2", "space_group": "I4/mcm", "property": "relaxed structure and ground state", "method": {"name": "LDA", "program": "dft", "in_general": "The crystal is relaxed with density functional theory in a plane-wave PAW code, using LDA, the local density approximation, with spin. DFT starts from a learned potential's guess (PET-MAD or PET-OMat) where that lies near the starting structure, and from the starting structure too where the guess goes far. A few collinear magnetic orders are tried wherever a moment survives, and the relaxation keeps the starting symmetry unless such an order lowers it. All this is at 0 K, for perfectly ordered crystals, without zero-point energy, spin–orbit coupling, a Hubbard U or long-range dispersion forces.", "caveats": ["Its PAW files were made for PBE, and in tests two programs' LDA formation energies typically differed by 0.01 eV per atom, and by 0.02 in oxides."]}, "structure": {"cell": {"a": 6.351, "c": 5.625}, "sites": [["Rh", "4a", 0, 0, 0.25], ["Sn", "8h", 0.162, 0.662, 0]], "relaxed_in": "LDA", "starting_structure": "a measured one from the Crystallography Open Database", "before_relaxation": {"space_group": "I4/mcm", "cell": {"a": 6.41, "c": 5.656}, "sites": [["Rh", "4a", 0, 0, 0.25], ["Sn", "8h", 0.1605, 0.6605, 0]]}}, "values": {"volume_Å3_per_atom": 18.91, "density_g_per_cm3": 9.96, "formation_energy_eV_per_atom": -0.438, "band_gap_eV": 0.0, "magnetic_order": "none"}, "measured": ["Measured at an unlisted temperature: a = 6.410 Å and c = 5.656 Å (Havinga et al., Journal of the Less-Common Metals 27, 169, 1972; COD 1523795). The relaxed volume is 2.4% smaller. In the measured cell, the relaxed fractional coordinates put every atom within 0.02 Å of its measured place."], "notes_on_the_results": {"notes": ["Relaxed RhSn₂: space group I4/mcm, 6 atoms in the primitive cell, 18.91 Å³ per atom, 9.96 g/cm³", "Neighbours: Rh has 8 Sn at 2.76 Å and 2 Rh at 2.81 Å. Sn has 4 Rh at 2.76 Å and 11 Sn at 2.91 to 3.49 Å.", "Formation energy: −0.438 eV per atom, from fcc Rh (space group Fm-3m) and white Sn (space group I4_1/amd; LDA puts this form 18 meV per atom lower than grey Sn).", "Magnetism: no moments. No lower state came from starting with parallel spins.", "Band gap (LDA): none, so it is a metal. The density of states at the Fermi level, averaged over about 0.1 eV, is 0.37 per eV per atom."]}, "run_times": {"this_calculation": ["LDA single point, 5 runs (6 atoms): from 4 s (72 k-points, spin-polarised) to 6 s (7×7×7 k-mesh, spin-polarised, light settings) on 4 vCPUs (AMD EPYC), summing to 25 s.", "LDA relaxation, 2 runs (6 atoms): 7 s (7×7×7 k-mesh, 5 steps) and 18 s (768 k-points, 4 steps) on 4 vCPUs.", "LDA single point with band energies (6 atoms, 360 k-points, bands at 197 k-points): 14 s on 4 vCPUs (AMD EPYC).", "Together these used 4.3 vCPU-minutes."]}}